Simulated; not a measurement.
{"subject": "GaP with Se on 1.56% of the P sites (3.9×10²⁰ cm⁻³)", "series": ["Dopants on 1.56% of the P sites of GaP (3.9×10²⁰ cm⁻³)", "Se on P in GaP"], "host": {"name": "GaP", "space_group": "F-43m", "conventional_vectors_ang": {"a": [5.452, 0.0, 0.0], "b": [0.0, 5.452, 0.0], "c": [0.0, 0.0, 5.452]}, "about": "Its lattice was relaxed beforehand in our DFT code, with r²SCAN.", "conduction_edge_at": "0.86 of the way from Γ to X", "valence_edge_at": "Γ"}, "cell": {"about": "One neutral dopant in a periodic cell with the undoped lattice, so the dopants form an ordered array, all of them substitutional, with no pairs, clusters or compensating defects. It doesn't show whether so much can be dissolved, or how much of it would be active in a real sample. In particular, one neutral dopant can't form a negative DX centre by taking another's electron.", "formula": "Ga64P63Se", "nearest_dopants_apart_ang": 15.4, "vectors_ang": [[0.0, 10.904, 10.904], [10.904, 0.0, 10.904], [10.904, 10.904, 0.0]]}, "structure": {"method": "r²SCAN in VASP 6.6.1 (our patched build), on a k-mesh of 3×3×3, through Γ, with our own optimiser. PBEsol first relaxed 6 starts with no symmetry in a cell of 64 atoms: the dopant on its site, with its neighbours moved out or in, with a bond broken in either of two ways, and shaken. r²SCAN then relaxed the lowest few there, each with the symmetry that it nearly had, and the best once more with no symmetry and a bond stretched. The lowest, and up to three others that might be lower at this concentration, were then relaxed in this cell. A form with less symmetry is taken only if it's lower by about 0.03 eV. In r²SCAN, a dopant whose valence differs from the replaced atom's began with a moment, and unless one is given lost it, or was lower without it. A hybrid's own relaxation, which wasn't run, might trap a carrier that this leaves free.", "site": "P site, beside 4 Ga", "point_group": "-43m", "keeps_the_site's_symmetry": true, "dopant's_move_ang": 0.0, "bonds_ang": ["Ga 2.527", "Ga 2.527", "Ga 2.527", "Ga 2.527"], "the_replaced_atom's_bonds_ang": ["Ga 2.361", "Ga 2.361", "Ga 2.361", "Ga 2.361"], "atoms_near_the_dopant_ang": ["Se 0.000 0.000 0.000", "Ga 1.459 1.459 -1.459", "Ga -1.459 -1.459 -1.459", "Ga 1.459 -1.459 1.459", "Ga -1.459 1.459 1.459", "P 2.740 2.740 0.011", "P -2.740 -2.740 0.011", "P 2.740 0.011 2.740", "P -0.011 -2.740 2.740", "P -2.740 0.011 -2.740", "P -0.011 2.740 -2.740", "P 0.011 2.740 2.740", "P -2.740 -0.011 2.740", "P -2.740 2.740 -0.011", "P 0.011 -2.740 -2.740", "P 2.740 -0.011 -2.740", "P 2.740 -2.740 -0.011"]}, "lattice_strain": {"no_result": "It's left out, as this cell's k-mesh is too coarse. "}, "bands": {"method": "Each method is a self-consistent run in VASP 6.6.1 (our patched build) on the structure above, with a Gaussian smearing of 0.08 eV and no spin–orbit coupling. Our own script unfolds its orbitals by projecting them on the host's Bloch states. A doped cell's band edge is where most of the weight of the host's edge state has gone, so the dopant's own states may lie in the gap beyond it. Where the dopant splits degenerate states, an edge or valley is the mean of those that fold onto one k-point of the cell. Changes are from the same cell with no dopant, and an edge's own shift is against the mean potential at the cores of the host's atoms beyond the dopant's neighbours. A share on an atom is that of the weight within all the atoms' spheres. Carriers count as free where over half of their orbital (or 35%, if that gives a whole number of them) lies on the host's few states nearest the edge, or nearly all on its nearest dozen, and the edge itself holds some. Two filled orbitals that share one such state evenly count as one. The plane waves reach 430 eV, with the PAW files Ga_d_GW, P_GW and Se_GW. The undoped host's Fermi surface for that many carriers comes from fine k-meshes of its primitive cell, in the same method, at 0 K, and gives the rigid bands' values. The unfolded band's shift and slope at 2 pairs of k-points then give the values with the dopant, and those with the same carriers in a uniform background in its place. Those points lie away from the array's Bragg planes, on HSE06's surface for the nearest of 0.5, 1, 2 or 3 carriers in the cell. An ordered array also slows an orbital just by mixing in the host's states that it folds nearby, as a random alloy wouldn't. So the slope is divided by that which the same mixture of up to 14 of the nearest would have in the rigid bands. The Fermi level and the edges keep the array's repulsion between those states, except among nearly level ones, whose mean is taken. The optical mass is ne²/ε₀ωp², with ωp unscreened, so a measured plasma edge lies lower by about √ε∞. It has no enhancement by phonons. None of these functionals has the carriers' dynamical screening, which narrows a real doped crystal's gap, and only the hybrid has part of their exchange.", "known_error": "The masses missed our check against measured plasma energies: for 10 pairs of host and dopant, HSE06's median error was 32%, and the meta-GGAs' 19 to 34%. In HSE06, Mo in In₂O₃ got no mass, and counts as a miss. P in Ge was within 1%, Sn in In₂O₃ about 10% too light, C in GaAs 45% too heavy, and Nb in SrTiO₃ 65% too light. Two labs' masses for Al in ZnO themselves differ by a factor of 1.8. The rise of the absorption edge, or of the Fermi level over the valence edge, missed our check: for 10 donors in oxides and GaN, HSE06's was always above the measured one, by a median of 0.24 eV, or 82%, and the meta-GGAs' by 0.23 to 0.29 eV. It had the right order in 39 of the 41 pairs of one lab's samples that differ by over 0.05 eV. The gap's narrowing by carriers missed our check: for Si in β-Ga₂O₃ and Zn in GaAs, HSE06 gave only about 12% of that inferred from measurements, and the meta-GGAs about 5%. In our tests on F in ZnO and Al in Si, a cutoff of 620 eV with finer grids moved the meta-GGAs' change of gap, Fermi level and mass by at most 1%. For Al in 54 atoms of Si, a finer k-mesh moved HSE06's by 3%, 1% and under 1%. The array's shape matters. For 147 dopants in two shapes of cell, scaled to one concentration, r²SCAN's change of gap differed by a median of 0.012 eV (28% of it), and for one in ten by over 0.04 eV, or more than its own size. Between two shapes of cell, for 120 donors and acceptors in r²SCAN, the dopant's effect on the Fermi level differed by a median of 0.006 eV (2% of its depth), and for one in ten by over 0.04 eV (9%). Its effect on the mass differed by under 4% of the mass for nine in ten. ", "r²SCAN, a meta-GGA": {"k_mesh": "3×3×3, through Γ", "spin": "It was run without spin.", "outcome": "Each dopant gives 1 free electron to the host's conduction band, or 3.9×10²⁰ cm⁻³.", "undoped_gap_eV": 1.851, "gap_change_eV": -0.011, "conduction_edge": {"shift_eV": -0.038, "weight_kept_percent": 93, "on_the_dopant_percent": 2.1}, "valence_edge": {"shift_eV": -0.027, "weight_kept_percent": 99, "on_the_dopant_percent": 0.7}, "next_valleys": [{"band": "conduction", "at": "L", "from_the_edge_when_undoped_eV": 0.184, "change_eV": 0.014}, {"band": "conduction", "at": "Γ", "from_the_edge_when_undoped_eV": 0.486, "change_eV": -0.045}], "free_electrons": {"with_the_dopant": {"fermi_level_above_the_conduction_edge_eV": 0.135, "fermi_level_above_the_valence_edge_eV": 1.975, "optical_mass_in_electron_masses": 0.39, "unscreened_plasma_energy_eV": 1.17}, "undoped_in_a_uniform_background": {"gap_change_eV": -0.004, "fermi_level_above_the_conduction_edge_eV": 0.141, "optical_mass_in_electron_masses": 0.393, "unscreened_plasma_energy_eV": 1.16}, "undoped_with_rigid_bands": {"fermi_level_above_the_conduction_edge_eV": 0.141, "optical_mass_in_electron_masses": 0.393, "unscreened_plasma_energy_eV": 1.16, "states_at_the_fermi_level_per_eV_cm3": 4.3e+21}, "rigid_bands'_change_with_spin_orbit_coupling": {"fermi_level's_depth_eV": 0.0, "optical_mass_percent": 0}}, "band_at_the_fermi_surface": {"slope_over_the_undoped_band's": 1.01, "at_each_pair_of_k_points": [1.01, 1.01], "with_only_the_seven_nearest_put_down_to_the_array": 0.98, "with_the_array's_own_slowing": 0.9, "weight_kept_percent": 87, "on_the_dopant_percent": 2.6, "mostly_in_its_shell": "s", "on_the_replaced_atom_when_undoped_percent": 0.6}}, "TASK, a meta-GGA made for band gaps": {"k_mesh": "3×3×3, through Γ", "spin": "It was run without spin.", "outcome": "Each dopant gives 1 free electron to the host's conduction band, or 3.9×10²⁰ cm⁻³.", "undoped_gap_eV": 2.368, "gap_change_eV": -0.018, "conduction_edge": {"shift_eV": -0.045, "weight_kept_percent": 94, "on_the_dopant_percent": 1.9}, "valence_edge": {"shift_eV": -0.028, "weight_kept_percent": 99, "on_the_dopant_percent": 0.7}, "next_valleys": [{"band": "conduction", "at": "L", "from_the_edge_when_undoped_eV": 0.232, "change_eV": 0.02}, {"band": "conduction", "at": "Γ", "from_the_edge_when_undoped_eV": 0.797, "change_eV": 0.032}], "free_electrons": {"with_the_dopant": {"fermi_level_above_the_conduction_edge_eV": 0.142, "fermi_level_above_the_valence_edge_eV": 2.492, "optical_mass_in_electron_masses": 0.353, "unscreened_plasma_energy_eV": 1.23}, "undoped_in_a_uniform_background": {"gap_change_eV": -0.013, "fermi_level_above_the_conduction_edge_eV": 0.147, "optical_mass_in_electron_masses": 0.355, "unscreened_plasma_energy_eV": 1.22}, "undoped_with_rigid_bands": {"fermi_level_above_the_conduction_edge_eV": 0.146, "optical_mass_in_electron_masses": 0.352, "unscreened_plasma_energy_eV": 1.23, "states_at_the_fermi_level_per_eV_cm3": 4.2e+21}}, "band_at_the_fermi_surface": {"slope_over_the_undoped_band's": 1.0, "at_each_pair_of_k_points": [1.0, 1.0], "with_only_the_seven_nearest_put_down_to_the_array": 0.98, "with_the_array's_own_slowing": 0.9, "weight_kept_percent": 88, "on_the_dopant_percent": 2.3, "mostly_in_its_shell": "s", "on_the_replaced_atom_when_undoped_percent": 0.6}}, "LAK, a meta-GGA made for gaps and bonding": {"k_mesh": "3×3×3, through Γ", "spin": "It was run without spin.", "outcome": "Each dopant gives 1 free electron to the host's conduction band, or 3.9×10²⁰ cm⁻³.", "undoped_gap_eV": 2.251, "gap_change_eV": -0.01, "conduction_edge": {"shift_eV": -0.037, "weight_kept_percent": 94, "on_the_dopant_percent": 2.1}, "valence_edge": {"shift_eV": -0.027, "weight_kept_percent": 99, "on_the_dopant_percent": 0.7}, "next_valleys": [{"band": "conduction", "at": "L", "from_the_edge_when_undoped_eV": 0.229, "change_eV": 0.01}, {"band": "conduction", "at": "Γ", "from_the_edge_when_undoped_eV": 0.66, "change_eV": null}], "free_electrons": {"with_the_dopant": {"fermi_level_above_the_conduction_edge_eV": 0.132, "fermi_level_above_the_valence_edge_eV": 2.373, "optical_mass_in_electron_masses": 0.396, "unscreened_plasma_energy_eV": 1.16}, "undoped_in_a_uniform_background": {"gap_change_eV": 0.001, "fermi_level_above_the_conduction_edge_eV": 0.138, "optical_mass_in_electron_masses": 0.397, "unscreened_plasma_energy_eV": 1.16}, "undoped_with_rigid_bands": {"fermi_level_above_the_conduction_edge_eV": 0.138, "optical_mass_in_electron_masses": 0.397, "unscreened_plasma_energy_eV": 1.16, "states_at_the_fermi_level_per_eV_cm3": 4.5e+21}}, "band_at_the_fermi_surface": {"slope_over_the_undoped_band's": 1.0, "at_each_pair_of_k_points": [1.0, 1.0], "with_only_the_seven_nearest_put_down_to_the_array": 0.98, "with_the_array's_own_slowing": 0.89, "weight_kept_percent": 87, "on_the_dopant_percent": 2.6, "mostly_in_its_shell": "s", "on_the_replaced_atom_when_undoped_percent": 0.6}}, "no_result": {"HSE06": "It wasn't run in this cell."}, "agreement": "The methods agree on the number of free carriers. At the undoped lattice the gap narrows in r²SCAN and TASK, and changes by no more than 0.01 eV in LAK. Against the rigid bands', the optical mass changes by no more than 8% in r²SCAN, TASK and LAK."}, "run_times": ["PBEsol relaxation of a doped cell in VASP, 6 runs (64 atoms): 215 to 404 s each on 8 vCPUs (AMD EPYC).", "r²SCAN relaxation of a doped cell in VASP, 3 runs (64 to 128 atoms): 646 to 4,385 s each on 32 vCPUs (AMD EPYC, Intel Xeon).", "r²SCAN bands of the doped cell in VASP (128 atoms): 1,538 s on 32 vCPUs (AMD EPYC).", "r²SCAN bands of the undoped cell in VASP (128 atoms): 2,488 s on 32 vCPUs (Intel Xeon).", "r²SCAN bands of the undoped cell with carriers in a uniform background in VASP (128 atoms): 2,048 s on 32 vCPUs (Intel Xeon).", "TASK bands of the doped cell in VASP (128 atoms): 2,590 s on 32 vCPUs (Intel Xeon).", "TASK bands of the undoped cell in VASP (128 atoms): 4,173 s on 32 vCPUs (Intel Xeon).", "TASK bands of the undoped cell with carriers in a uniform background in VASP (128 atoms): 2,483 s on 32 vCPUs (AMD EPYC).", "LAK bands of the doped cell in VASP (128 atoms): 1,476 s on 32 vCPUs (AMD EPYC).", "LAK bands of the undoped cell in VASP (128 atoms): 1,868 s on 32 vCPUs (AMD EPYC).", "LAK bands of the undoped cell with carriers in a uniform background in VASP (128 atoms): 2,355 s on 32 vCPUs (AMD EPYC).", "r²SCAN stress of the doped cell in VASP (128 atoms): 3,671 s on 32 vCPUs (Intel Xeon).", "r²SCAN stress of the undoped cell in VASP (128 atoms): 3,200 s on 32 vCPUs (Intel Xeon)."]}